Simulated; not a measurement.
{"material": "amorphous Hf₇₀Zn₃₀ oxide", "nominal_atomic_percent": {"Hf": 25.93, "O": 62.96, "Zn": 11.11}, "how_its_cells_were_made": "The learned potential PET-MAD-S 1.6 cooled 6 melts of about 100 atoms (starting temperature 4200 to 4500 K) at 92 to 99 K/ps, with its pressure corrected to DFT's, to 45% of their starting temperature, and then to 300 K in a few ps. VASP, in r²SCAN+rVV10 without spin, then relaxed each glass's atoms and volume at 0 K. Springs kept the hot anions from pairing. So fast a quench leaves more disorder than a real glass has, and the composition may really crystallise or unmix.", "cell": "Number 1 of 6. One cell's values scatter about the glass's.", "atoms_in_the_cell": {"Hf": 26, "O": 63, "Zn": 11}, "structure": {"method": "A learned potential's quench, last relaxed in r²SCAN+rVV10 by our DFT code.", "cubic_cell_side_angstrom": 10.639, "positions_angstrom": {"Hf": [[7.71, 2.38, 1.25], [3.04, 10.33, 9.94], [5.2, 2.77, 9.27], [5.15, 5.19, 1.19], [0.39, 9.14, 8.58], [4.64, 7.25, 4.2], [2.6, 8.67, 1.97], [9.97, 0.41, 6.02], [6.72, 5.59, 7.11], [5.72, 8.19, 10.46], [2.99, 7.15, 9.28], [10.49, 1.94, 9.72], [9.73, 4.84, 2.07], [4.83, 10.08, 6.87], [6.58, 2.24, 6.13], [1.96, 8.36, 5.8], [5.8, 10.44, 3.22], [3.13, 2.33, 1.29], [2.3, 1.65, 6.84], [8.11, 8.46, 8.2], [8.28, 9.94, 0.88], [2.12, 4.17, 9.4], [8.01, 5.42, 10.09], [2.55, 0.48, 3.72], [9.52, 3.49, 7.2], [7.15, 4.44, 3.81]], "O": [[7.94, 7.09, 6.38], [8.5, 4.99, 8.18], [9.9, 7.51, 8.09], [7.14, 9.59, 9.72], [5.82, 1.18, 7.76], [6.44, 9.17, 1.5], [4.39, 1.28, 2.8], [6.61, 1.74, 10.35], [2.75, 6.52, 4.96], [6.36, 3.7, 1.99], [2.03, 2.27, 3.0], [0.33, 1.88, 7.39], [5.73, 3.15, 4.6], [1.43, 2.77, 0.22], [4.59, 6.5, 10.32], [3.74, 6.92, 2.32], [0.2, 7.42, 5.19], [0.94, 9.93, 6.68], [3.0, 5.51, 8.1], [3.63, 4.18, 2.31], [7.42, 0.69, 2.34], [3.93, 3.8, 10.57], [1.56, 9.34, 3.88], [1.04, 0.32, 9.48], [0.25, 3.87, 8.81], [8.56, 5.91, 3.25], [2.76, 3.4, 5.56], [1.98, 5.83, 10.55], [1.7, 8.55, 10.21], [10.62, 4.58, 5.85], [0.92, 1.28, 4.99], [2.31, 0.05, 1.52], [4.0, 8.58, 5.82], [6.09, 0.4, 5.16], [3.17, 2.8, 8.25], [9.54, 8.97, 10.12], [9.16, 9.74, 4.82], [8.98, 3.76, 0.42], [5.23, 6.02, 5.86], [7.72, 4.28, 5.82], [6.35, 8.43, 3.98], [6.83, 6.6, 0.86], [0.84, 4.69, 3.01], [9.27, 1.05, 0.49], [8.75, 2.24, 8.68], [4.06, 1.28, 10.41], [8.57, 1.91, 6.05], [6.93, 6.91, 8.9], [9.24, 10.19, 7.79], [6.66, 9.24, 7.05], [9.55, 6.14, 0.54], [4.4, 8.79, 8.8], [4.02, 8.99, 0.55], [9.1, 8.66, 2.15], [1.01, 7.39, 2.17], [3.22, 0.17, 7.95], [3.5, 0.65, 5.51], [1.85, 7.87, 7.72], [4.0, 9.35, 3.32], [6.32, 4.36, 10.13], [5.81, 5.84, 3.23], [8.7, 3.32, 2.99], [5.85, 3.71, 7.52]], "Zn": [[3.48, 5.08, 6.29], [10.5, 7.78, 0.68], [0.99, 5.79, 4.57], [7.6, 8.81, 5.37], [9.79, 6.41, 6.49], [2.21, 5.66, 1.89], [7.48, 7.46, 2.55], [3.95, 3.19, 3.97], [7.52, 0.76, 8.82], [1.0, 3.19, 4.42], [10.31, 8.58, 3.66]]}}, "density": {"method": "The volume that VASP's r²SCAN+rVV10 gave after the learned potential's quench.", "known_error": "It was 4% from the measured density (root mean square) in 45 oxide glasses and dense films.", "g_per_cm3": 8.78}, "thermal_conductivity": {"method": "Calculated by the harmonic theory of Allen and Feldman, in r²SCAN+rVV10 without spin, by our plane-wave PAW DFT code. That relaxed the cell's atoms again at its volume, to 0.003 eV/Å, and found its force constants by perturbation theory, at 500 eV and Γ. They were interpolated to 4×4×4 wavevectors, with the long-ranged forces of the Born charges. A mode's diffusivity sums its couplings to the others by the heat flux, and we gave that sum's delta function a Gaussian's standard deviation of 1.1 meV, which is four spacings of the lower half of the modes. The modes have Bose–Einstein statistics, and the structure is frozen at every temperature. Anharmonicity, the long free paths of sound waves, any electrons' heat and a film's interfaces are left out.", "known_error": "It usually reads low, and it failed its check on films. For about 55 bulk oxide glasses at room temperature, it gave a median 0.8 of the measured value, and 0.65 to 1.1 for eight in ten. About a quarter of those were measured as diffusivities, which we multiplied by our own heat capacities. For 19 oxide and nitride films the median was 0.8 too, but that range was 0.5 to 1.6, and it predicted the changes between one laboratory's films no better than assuming none. In–Zn and In–Ga–Zn oxides read 0.45 to 0.75, and no oxide of Hf or Zr could be checked. Other temperatures are nearly unchecked, and the cold values can be much lower still, as Si₃N₄'s was at 100 K.", "at_300_k_w_per_m_k": 0.869, "along_x_y_and_z_at_300_k_w_per_m_k": [0.827, 0.903, 0.877], "by_temperature_w_per_m_k": {"100 K": 0.433, "150 K": 0.595, "200 K": 0.718, "250 K": 0.806, "300 K": 0.869, "400 K": 0.947, "500 K": 0.99, "600 K": 1.02}}, "dielectric_response": {"method": "Perturbation theory in r²SCAN+rVV10 by our DFT code, on a shifted 2×2×2 mesh, with the ions' part from the harmonic modes at Γ. One soft mode can dominate that part in a cell.", "known_error": "These weren't themselves checked against measurements. In 356 oxide cells both constants were a median 2% above those of a method in VASP, whose static constant erred by about 25% against measured oxides. That one was 1.6 to 1.8 times too high for five of nine films with much La or Zr, and only 0.4 to 0.6 of the four highest measured constants, those of Nb₂O₅, SrTa₂O₆, LaLuO₃ and a bismuth borate.", "electronic_dielectric_constant": 4.3, "static_dielectric_constant": 18.7, "mean_born_charges_e": {"Hf": 4.91, "O": -2.43, "Zn": 2.28}}, "run_times": ["r²SCAN+rVV10 relaxation, perturbation theory with a field and Allen–Feldman sums in our DFT code (100 atoms): 822 s on 16 vCPUs (AMD EPYC)."]}